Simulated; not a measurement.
{"formula": "Tl2BiSbSe4", "space_group": "Imma", "property": "plasma frequency and Fermi velocity", "method": {"name": "r²SCAN+rVV10", "program": "The DFT code and BoltzTraP2 26.3.1", "known_error": "In our tests on 28 metals, its plasma frequencies missed the measured ones by 13% in the median and were mostly too high, most of all in the magnets Fe and FeSn, at 1.7 and 2.6 times the measured."}, "caution": "Some of these results are doubtful; see the notes after them.", "values": {"plasma_frequency_eV": null, "rms_fermi_velocity_1e5_m_per_s": null, "resistivity_times_mean_free_path_1e-16_ohm_m2": null}, "structure": {"cell": {"a": 8.604, "b": 8.688, "c": 12.228}, "sites": [["Tl", "4a", 0, 0, 0], ["Tl", "4c", 0.25, 0.25, 0.25], ["Bi", "4b", 0, 0, 0.5], ["Sb", "4d", 0.25, 0.25, 0.75], ["Se", "8h", 0, 0.0227, 0.742], ["Se", "8i", 0.2337, 0.25, 0.5116]], "relaxed_in": "r²SCAN+rVV10", "starting_structure": "a calculated one from the Alexandria database"}, "ground_state": {"method": "r²SCAN+rVV10", "program": "dft", "energy_above_hull_meV_per_atom": 18, "magnetic_order": "none"}, "notes_on_the_results": {"notes": ["The sums over the Fermi surface are at 300 K, without spin–orbit coupling. The plasma frequency is Drude's, unscreened. All electrons are taken to have one mean free path λ, which isn't calculated. Correlations that make electrons heavier are left out. The figures below failed a check, so they are only a guide, and aren't given as values.", "The plasma frequency is 0.33 eV along b, 0.28 along c and 0.27 along a, with a root mean square of 0.29. The root-mean-square velocity is 3.24 × 10⁵ m/s. On their own k-mesh, these sums have 0.009 states per eV and atom at the Fermi level.", "The resistivity times λ is 1700 × 10⁻¹⁶ Ω m² along b, 2300 along c and 2300 along a, with a harmonic mean of 2000. A product of over 999 isn't given as a value, since it is only rough, and the k-mesh's noise can make it far too low.", "With under 0.02 states per eV and atom at the Fermi level the sums are unsure, since the k-meshes may miss or misjudge such small pockets of carriers. The valence and conduction bands overlap by next to nothing, if at all, so the number of carriers depends strongly on the temperature.", "A check of the slopes at some points suggests that the interpolation makes the plasma frequency about 3% too low.", "The remaining notes are on the crystal's structure and ground state.", "The ground state's bands, in r²SCAN+rVV10, touch or overlap only slightly, and that functional can close a real gap."]}, "run_times": {"this_property": ["r²SCAN+rVV10 single point with band energies, 22 runs (16 atoms, 5×5×5 k-mesh): from 19 s (bands at 38 k-points) to 4.8 min (bands at 1,331 k-points) on 16 vCPUs, summing to 43 min.", "BoltzTraP2, band interpolation and Boltzmann transport, 5 runs (16 atoms, 7 bands): from 3 s (38 irreducible k-points) to 15 s (1,331 irreducible k-points) on 4 vCPUs (AMD EPYC), summing to 31 s.", "BoltzTraP2, band interpolation and Boltzmann transport, 2 runs (16 atoms, 7 bands): 56 s (3,736 irreducible k-points) and 8.2 min (10,648 irreducible k-points) on 32 vCPUs (AMD EPYC).", "Together these used 16 vCPU-hours."]}}